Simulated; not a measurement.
{"formula": "Fe2Pd8Zn", "space_group": "C2/m", "property": "orbital make-up of the electronic states", "method": {"name": "r²SCAN, with Löwdin's projections of the states", "program": "our DFT code", "known_error": "In our tests on 61 crystals, our DFT code and VASP agreed within 0.05 eV on a centre and 1 point on a share nine times in ten, but another choice of orbitals often changes a share by 10 to 60% of itself, and typically moves a centre by 0.1 eV, or by 0.3 for an early metal's d and 0.7 for a metal's p."}, "notes": ["Our DFT code projects the states on free atoms' orbitals, made orthogonal by Löwdin's method, and our own script averages over energy, so counts and shares are approximate.", "A shell's centre is the mean energy of the middle 80% of its filled states, over all its element's atoms, and its marks are the means around their 10% and 90% points. Its count includes its share of the bonds, so a formally empty shell has one too.", "In our tests against measurement (in arXiv:1505.05245 and arXiv:2007.11150), r²SCAN put the d states of Zn and Cd 1.6 to 3.2 eV too high.", "Energies are from the Fermi level, and states are counted down to −12 eV, or −17 for Zn 3d. A shell may have gaps between its marks, so its centre is a mean and needn't be a level. Weight in a distant band can pull a mark far out, and the centre too.", "Densities of states are of both spins, and are converged to about 5%, except beside narrow peaks and in dips. Those at the Fermi level are averaged over about 0.1 eV, so beside a steep edge they take in its tail.", "The rest of the states lies in shells that aren't named, such as most elements' outer s, or in no orbital, as between the atoms. Most metals' empty p shells aren't projected on, so their neighbours' counts and shares take in part of that weight.", "The remaining notes are on the crystal's structure and ground state.", "r²SCAN puts the magnetic metals Cr, Fe and Co too low in energy beside many of their compounds, so one that has been made can seem unstable, most of all where that element is among its competing phases.", "r²SCAN can give a metal moments that are too large, or that the real one lacks, and can choose the wrong order."], "structure": {"cell": {"a": 13.698, "b": 3.959, "c": 6.089, "beta": 105.86}, "sites": [["Fe", "4i", 0.2772, 0, 0.3484], ["Pd", "4i", 0.0995, 0, 0.462], ["Pd", "4i", 0.1787, 0, 0.9207], ["Pd", "4i", 0.3528, 0, 0.795], ["Pd", "4i", 0.4568, 0, 0.2663], ["Zn", "2a", 0, 0, 0]], "relaxed_in": "r²SCAN", "starting_structure": "a calculated one from the Alexandria database"}, "values": {"filled_shells": {"Fe 3d": {"electrons_per_atom": 6.4, "centre_eV": -3.96, "lower_mark_eV": -5.5, "upper_mark_eV": -1.2}, "Pd 4d": {"electrons_per_atom": 9.4, "centre_eV": -2.86, "lower_mark_eV": -4.9, "upper_mark_eV": -0.9}, "Zn 3d": {"electrons_per_atom": 10.0, "centre_eV": -7.08, "lower_mark_eV": -7.1, "upper_mark_eV": -6.5}}, "states_at_the_fermi_level_per_eV_per_atom": 0.51, "mean_states_per_eV_per_atom_in_ranges_from_the_fermi_level": {"−1.5 to 0 eV": 1.14, "−0.3 to 0 eV": 0.58, "0 to 0.3 eV": 0.52, "0 to 1.5 eV": 0.68}, "shares_at_the_fermi_level_percent": {"Pd 4d": 43, "Fe 3d": 32, "the rest": 25}, "states_at_the_fermi_level_per_eV_per_atom_of_its_element": {"Fe 3d": 0.89, "Pd 4d": 0.3, "Zn 3d": 0.008}}, "ground_state": {"method": "r²SCAN", "program": "our DFT code", "energy_above_hull_meV_per_atom": 24, "magnetic_order": "ferromagnetic"}, "notes_on_the_results": {"notes": ["Within 1.5 eV of the Fermi level the density of states, per eV and atom and averaged over about 0.1 eV, is highest (1.88) at the lower end of that range. Within 1.5 eV of the Fermi level it is lowest (0.45) at the upper end of that range."]}, "run_times": {"this_property": ["Our DFT code, r²SCAN single point with density of states (11 atoms, 486 k-points, 3,179-point k-mesh for the density of states, spin-polarised): 3.3 min on 16 vCPUs (AMD EPYC)."]}}